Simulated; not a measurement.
{"material": "amorphous Al₀.₆Sc₀.₄O₀.₉₁N₀.₃₉ on monolayer WSe₂", "family": "amorphous insulators on monolayer channels", "design": {"channel": "WSe2", "host": "Al", "guest": "Sc", "share": 0.4, "nitrogen": 0.3}, "what": "one periodic stack of amorphous Al₀.₆Sc₀.₄O₀.₉₁N₀.₃₉ and monolayer WSe₂, with two interfaces", "formula": "Al36Sc24W12H8N24O58Se24", "method": "A stack is periodic, with one perfect trigonal prismatic sheet of 12 formula units between the two faces of a film of the insulator. The film was melted and quenched alone by the learned potential PET-MAD, with every mass set to 25 u, and four hydrogens on each face, which extra anions balance (two H₂O in an oxide). Restraints kept it within 21 Å, the anions apart, and each hydrogen on an anion near its face. That potential, with D3's dispersion, laid the sheet on the film and set the stack's height. Then r²SCAN+rVV10 relaxed its atoms for up to about eight steps at Γ, and r²SCAN at one other k-point lined up the sheet and the film's middle by the potentials at their atoms. The insulator's edges are medians over 6 cells of the glass alone, which PET-MAD quenched and r²SCAN relaxed. They are from PBE0 with 1/ε∞ of exact exchange, in one snapshot of PET-MAD's zero-point and 300 K vibrations. The sheet is cut from the 2H crystal, as r²SCAN+rVV10 relaxes that. Its edges are the free sheet's in HSE06, each moved as spin–orbit coupling moves r²SCAN's. The code is our DFT code, but for the crystal, the spin–orbit shifts and the glass's ε∞, which are VASP's.", "check_against_measurements": {"summary": "This method failed its check, against 20 barriers for holes by photoemission on MoS₂ and WS₂ of one or more layers. A change of insulator was 1.31 eV off (root mean square), where 0.5 was allowed and predicting no change gives 1.28. The values were 1.0 eV off, and the worst, one each of TiO₂ and ZnO, 2.5 eV. Three changes of channel on silica were 0.95 eV off, against 0.57. Six conduction edges by internal photoemission were from 0.4 eV too low to 1.4 eV too high. These figures are from before hydrogen was tethered to the anions in the melt. The channel's gap, which the barrier for electrons subtracts, is unchecked, as are the density, the permittivity and the bonds.", "properties": {}}, "caveats": ["The barriers rest on the dipoles of the film's faces, which the potential and the assumed amount of hydrogen set, and the standard errors leave that out. The potential feels no long-range field, and nothing keeps a film unpolarised. So a stack's barriers are for the film's middle, between faces whose own can differ by 2 eV. An insulator that is grown on a sheet may meet it quite differently, and its screening of the sheet's gap isn't included.", "A stack has a gap if r²SCAN gives it over 0.3 eV at its one k-point. The others are averaged in, and the mean is unsound if they are the majority.", "By our own rule, a cell is partly crystallised if its cations' strongest Bragg peak is over half a perfect crystal's. Glassy ones have 0.15 to 0.4 of it, and some lie between.", "The hybrid's gaps of these glasses can miss those of real films by about 2 eV either way. Silica's is 9.9 eV against a measured 8.9 (Afanas'ev and Stesmans, 2000).", "The quick quench leaves defects in some films, such as molecules of water, or silicon with under four anions."], "this_stack": {"electron_barrier_ev": 1.482, "hole_barrier_ev": 1.599, "r2scan_gap_at_one_k_point_ev": 2.104}, "mean_of_all_stacks": {"electron_barrier_ev": 1.585, "hole_barrier_ev": 1.494, "percent_with_a_gap": 100.0}, "partly_crystallised": false, "strongest_bragg_peak_of_the_cations": 0.251, "closest_pair_across_without_hydrogen": {"atoms": "Se–N", "angstrom": 3.04}, "hydrogens_on_no_anion": 0, "oxygens_with_two_or_more_hydrogens": 0, "quench_ps": 14.7, "structure_from_learned_potential": {"lattice_angstrom": [[11.424, 0.0, 0.0], [-5.712, 9.894, 0.0], [0.0, 0.0, 26.056]], "sites_fractional": [["W", 0.1565, 0.6523, 0.0681], ["Se", 0.8219, 0.3206, 0.0032], ["Se", 0.822, 0.3181, 0.1312], ["W", 0.3221, 0.9858, 0.0678], ["Se", 0.9893, 0.6518, 0.0054], ["Se", 0.9909, 0.6538, 0.1327], ["W", 0.1556, 0.1529, 0.0671], ["Se", 0.8246, 0.8192, 0.0033], ["Se", 0.8207, 0.8196, 0.131], ["W", 0.3191, 0.4827, 0.0655], ["Se", 0.9892, 0.1524, 0.0028], ["Se", 0.9882, 0.1535, 0.1301], ["W", 0.488, 0.8191, 0.0663], ["Se", 0.1542, 0.4867, 0.0025], ["Se", 0.1554, 0.484, 0.1308], ["W", 0.4891, 0.3194, 0.0673], ["Se", 0.1548, 0.9843, 0.004], ["Se", 0.1556, 0.9875, 0.1316], ["W", 0.6571, 0.652, 0.0664], ["Se", 0.3223, 0.3172, 0.0025], ["Se", 0.3216, 0.3195, 0.1307], ["W", 0.8225, 0.9861, 0.0667], ["Se", 0.4892, 0.652, 0.0025], ["Se", 0.4858, 0.647, 0.1275], ["W", 0.6554, 0.1536, 0.0668], ["Se", 0.3208, 0.819, 0.0035], ["Se", 0.3235, 0.8196, 0.1315], ["W", 0.8222, 0.4855, 0.0684], ["Se", 0.488, 0.1521, 0.0035], ["Se", 0.4893, 0.1531, 0.1313], ["W", 0.989, 0.8193, 0.0684], ["Se", 0.6573, 0.4853, 0.0034], ["Se", 0.6551, 0.4863, 0.1315], ["W", 0.9887, 0.32, 0.0665], ["Se", 0.6558, 0.9863, 0.0028], ["Se", 0.6556, 0.9872, 0.1296], ["Al", 0.7545, 0.507, 0.5086], ["N", 0.4077, 0.832, 0.4318], ["Al", 0.7227, 0.8156, 0.5975], ["N", 0.6805, 0.9427, 0.6232], ["N", 0.9, 0.689, 0.5031], ["Sc", 0.165, 0.0929, 0.758], ["N", 0.8446, 0.6925, 0.7928], ["O", 0.711, 0.5101, 0.3068], ["O", 0.9621, 0.0297, 0.7834], ["Al", 0.7314, 0.6028, 0.6331], ["O", 0.6647, 0.2308, 0.8167], ["Al", 0.556, 0.4928, 0.3331], ["O", 0.4626, 0.2673, 0.5558], ["O", 0.1107, 0.0127, 0.3707], ["N", 0.7702, 0.2706, 0.6242], ["O", 0.7312, 0.4847, 0.5845], ["O", 0.4508, 0.1711, 0.2838], ["Al", 0.1352, 0.7378, 0.257], ["O", 0.9696, 0.0406, 0.2358], ["Al", 0.0564, 0.1421, 0.5478], ["Al", 0.7473, 0.5365, 0.7586], ["O", 0.4803, 0.8141, 0.5409], ["O", 0.73, 0.8299, 0.5322], ["O", 0.231, 0.1867, 0.2792], ["Al", 0.712, 0.9474, 0.6922], ["Sc", 0.0589, 0.4811, 0.297], ["N", 0.1807, 0.5511, 0.3642], ["O", 0.375, 0.1688, 0.7723], ["O", 0.8352, 0.1181, 0.7041], ["O", 0.3622, 0.3577, 0.6488], ["Al", 0.5101, 0.286, 0.4357], ["O", 0.4494, 0.0381, 0.5926], ["O", 0.6018, 0.6289, 0.3735], ["Sc", 0.1377, 0.7745, 0.7312], ["Sc", 0.0084, 0.7349, 0.5754], ["Al", 0.6185, 0.6211, 0.44], ["Al", 0.5989, 0.6762, 0.7083], ["Al", 0.851, 0.2304, 0.4974], ["O", 0.9415, 0.2689, 0.4373], ["Al", 0.8573, 0.8287, 0.4962], ["O", 0.2174, 0.6433, 0.2552], ["Al", 0.3937, 0.8037, 0.7056], ["O", 0.7686, 0.8351, 0.7158], ["N", 0.8618, 0.7724, 0.6127], ["Al", 0.1495, 0.8786, 0.36], ["O", 0.7606, 0.1138, 0.258], ["Al", 0.3625, 0.9949, 0.2953], ["Al", 0.04, 0.7345, 0.4545], ["O", 0.9051, 0.0726, 0.3334], ["O", 0.0551, 0.4405, 0.677], ["N", 0.3389, 0.9927, 0.3672], ["O", 0.9761, 0.6087, 0.2752], ["Sc", 0.1392, 0.0638, 0.4486], ["Sc", 0.39, 0.3655, 0.5098], ["O", 0.4716, 0.1219, 0.4663], ["Sc", 0.1524, 0.3827, 0.4102], ["O", 0.533, 0.2387, 0.6871], ["N", 0.0387, 0.1039, 0.6181], ["Sc", 0.0358, 0.9276, 0.6504], ["N", 0.1717, 0.8959, 0.2838], ["N", 0.4131, 0.4891, 0.2876], ["Al", 0.6236, 0.9513, 0.2668], ["O", 0.2451, 0.6114, 0.5594], ["Al", 0.5148, 0.9147, 0.5946], ["N", 0.0883, 0.6025, 0.4558], ["Sc", 0.8433, 0.1402, 0.6003], ["Sc", 0.7613, 0.8523, 0.3645], ["O", 0.4416, 0.5412, 0.7324], ["Al", 0.1992, 0.2065, 0.6566], ["Al", 0.0192, 0.5495, 0.3902], ["Al", 0.4164, 0.518, 0.6212], ["Al", 0.8442, 0.4097, 0.5807], ["N", 0.4493, 0.9034, 0.2848], ["O", 0.8128, 0.3777, 0.5124], ["N", 0.1134, 0.7656, 0.6529], ["N", 0.003, 0.7041, 0.3786], ["O", 0.3154, 0.5674, 0.6517], ["Al", 0.3527, 0.9605, 0.4358], ["O", 0.2448, 0.6664, 0.7298], ["Al", 0.3899, 0.6351, 0.5195], ["O", 0.8962, 0.4923, 0.8494], ["O", 0.9339, 0.2915, 0.7784], ["Al", 0.2749, 0.9237, 0.63], ["N", 0.25, 0.0701, 0.6726], ["Sc", 0.6332, 0.2912, 0.3184], ["O", 0.0714, 0.316, 0.2748], ["N", 0.5753, 0.793, 0.2293], ["Al", 0.9232, 0.1417, 0.2683], ["Al", 0.8774, 0.6491, 0.3196], ["Al", 0.8471, 0.3689, 0.8049], ["O", 0.2175, 0.1829, 0.5239], ["O", 0.8679, 0.7998, 0.3131], ["N", 0.9891, 0.2662, 0.5436], ["O", 0.981, 0.0035, 0.4987], ["O", 0.3305, 0.2315, 0.4389], ["O", 0.5888, 0.4128, 0.7867], ["Sc", 0.4067, 0.7013, 0.2851], ["O", 0.0445, 0.8986, 0.7309], ["O", 0.8251, 0.436, 0.7459], ["N", 0.1843, 0.9159, 0.4637], ["Sc", 0.3247, 0.1856, 0.3537], ["O", 0.5921, 0.6552, 0.6309], ["O", 0.5502, 0.8185, 0.7166], ["Al", 0.8888, 0.8517, 0.7642], ["Al", 0.9701, 0.1714, 0.7511], ["O", 0.3607, 0.9334, 0.7274], ["O", 0.9043, 0.4034, 0.3513], ["O", 0.0038, 0.551, 0.5804], ["O", 0.5246, 0.679, 0.4726], ["Sc", 0.5261, 0.9433, 0.368], ["Sc", 0.8252, 0.168, 0.3762], ["Sc", 0.6168, 0.8893, 0.4819], ["O", 0.6481, 0.1489, 0.358], ["O", 0.612, 0.8492, 0.3242], ["Al", 0.9416, 0.663, 0.8421], ["O", 0.7205, 0.0798, 0.5231], ["N", 0.6712, 0.5512, 0.698], ["Sc", 0.8684, 0.3256, 0.697], ["O", 0.4171, 0.5141, 0.5555], ["O", 0.9611, 0.7591, 0.8961], ["N", 0.5225, 0.3318, 0.3674], ["Sc", 0.5692, 0.2412, 0.6125], ["Al", 0.2351, 0.3422, 0.2963], ["O", 0.7777, 0.7835, 0.4359], ["O", 0.4407, 0.2075, 0.8756], ["O", 0.3726, 0.8272, 0.6388], ["N", 0.1497, 0.2459, 0.7242], ["O", 0.1092, 0.7363, 0.8102], ["O", 0.2252, 0.3039, 0.3617], ["Al", 0.2673, 0.6539, 0.4285], ["O", 0.1778, 0.9283, 0.5761], ["Sc", 0.4842, 0.3893, 0.7189], ["Sc", 0.0308, 0.9796, 0.2916], ["N", 0.5992, 0.4576, 0.4711], ["N", 0.2624, 0.5052, 0.4682], ["Sc", 0.2326, 0.476, 0.7164], ["Sc", 0.1708, 0.6143, 0.6305], ["Sc", 0.3335, 0.0788, 0.5315], ["O", 0.7068, 0.9837, 0.411], ["Al", 0.5159, 0.258, 0.8172], ["Al", 0.3931, 0.0979, 0.7136], ["Sc", 0.0974, 0.4832, 0.5169], ["H", 0.301, 0.1859, 0.2581], ["H", 0.4435, 0.489, 0.2505], ["H", 0.5457, 0.7917, 0.1926], ["H", 0.6427, 0.7597, 0.2284], ["H", 0.0147, 0.7571, 0.9239], ["H", 0.6534, 0.1626, 0.8411], ["H", 0.4825, 0.2389, 0.9084], ["H", 0.1687, 0.7077, 0.8242]]}, "structure_after_r2scan": {"lattice_angstrom": [[11.424, 0.0, 0.0], [-5.712, 9.894, 0.0], [0.0, 0.0, 26.056]], "sites_fractional": [["W", 0.2579, 0.6895, 0.0711], ["Se", 0.9249, 0.3561, 0.0073], ["Se", 0.9248, 0.3551, 0.1356], ["W", 0.4245, 0.0237, 0.0702], ["Se", 0.0911, 0.6891, 0.0072], ["Se", 0.0923, 0.692, 0.1359], ["W", 0.2578, 0.1894, 0.0704], ["Se", 0.9272, 0.8591, 0.0065], ["Se", 0.9242, 0.8554, 0.1347], ["W", 0.4241, 0.5211, 0.0692], ["Se", 0.0911, 0.1897, 0.0065], ["Se", 0.0921, 0.1896, 0.1353], ["W", 0.5914, 0.8556, 0.0697], ["Se", 0.2566, 0.5228, 0.0064], ["Se", 0.2599, 0.5227, 0.1346], ["W", 0.5923, 0.3564, 0.0703], ["Se", 0.2574, 0.0226, 0.0061], ["Se", 0.2586, 0.0238, 0.1349], ["W", 0.7613, 0.6887, 0.069], ["Se", 0.4247, 0.3545, 0.0058], ["Se", 0.4249, 0.3563, 0.1343], ["W", 0.9252, 0.0234, 0.0712], ["Se", 0.5924, 0.6887, 0.0053], ["Se", 0.5943, 0.6862, 0.1313], ["W", 0.7579, 0.1886, 0.0712], ["Se", 0.4234, 0.8556, 0.0063], ["Se", 0.4254, 0.8585, 0.1337], ["W", 0.925, 0.5227, 0.0715], ["Se", 0.5926, 0.1894, 0.0065], ["Se", 0.5911, 0.1895, 0.1349], ["W", 0.0918, 0.857, 0.0708], ["Se", 0.7603, 0.5213, 0.0057], ["Se", 0.7578, 0.5228, 0.1347], ["W", 0.092, 0.356, 0.0711], ["Se", 0.759, 0.0233, 0.0066], ["Se", 0.7563, 0.0199, 0.1346], ["Al", 0.7336, 0.4996, 0.5071], ["N", 0.3911, 0.8344, 0.4315], ["Al", 0.6947, 0.8041, 0.5978], ["N", 0.6495, 0.9288, 0.6242], ["N", 0.8775, 0.6828, 0.5031], ["Sc", 0.1437, 0.0741, 0.7536], ["N", 0.8457, 0.6825, 0.7867], ["O", 0.6847, 0.5037, 0.3062], ["O", 0.941, 0.0138, 0.7831], ["Al", 0.7034, 0.5915, 0.6326], ["O", 0.654, 0.2275, 0.8118], ["Al", 0.5286, 0.4872, 0.332], ["O", 0.4392, 0.2483, 0.5562], ["O", 0.0821, 0.006, 0.3711], ["N", 0.7476, 0.2572, 0.6218], ["O", 0.7107, 0.4766, 0.5836], ["O", 0.422, 0.1625, 0.2818], ["Al", 0.1077, 0.7327, 0.2543], ["O", 0.9394, 0.0339, 0.2331], ["Al", 0.0363, 0.1374, 0.5474], ["Al", 0.7261, 0.5248, 0.7566], ["O", 0.4541, 0.8019, 0.5403], ["O", 0.709, 0.8287, 0.5328], ["O", 0.2021, 0.1774, 0.2775], ["Al", 0.678, 0.9323, 0.6939], ["Sc", 0.0341, 0.4767, 0.2928], ["N", 0.1747, 0.5648, 0.3592], ["O", 0.3585, 0.1586, 0.772], ["O", 0.8017, 0.1002, 0.7094], ["O", 0.3427, 0.3453, 0.648], ["Al", 0.4854, 0.2784, 0.4336], ["O", 0.4218, 0.0183, 0.598], ["O", 0.5776, 0.623, 0.3729], ["Sc", 0.0419, 0.7062, 0.7312], ["Sc", 0.9824, 0.722, 0.5766], ["Al", 0.5967, 0.6139, 0.4392], ["Al", 0.5658, 0.6622, 0.708], ["Al", 0.8319, 0.2261, 0.4944], ["O", 0.9236, 0.2663, 0.4354], ["Al", 0.834, 0.8235, 0.4965], ["O", 0.1905, 0.6382, 0.2531], ["Al", 0.3544, 0.7823, 0.7047], ["O", 0.7321, 0.8189, 0.7194], ["N", 0.8343, 0.7624, 0.6129], ["Al", 0.1211, 0.8739, 0.3573], ["O", 0.7235, 0.0948, 0.2565], ["Al", 0.3332, 0.9876, 0.2948], ["Al", 0.0184, 0.7309, 0.4545], ["O", 0.8802, 0.0673, 0.3308], ["O", 0.0261, 0.4232, 0.6761], ["N", 0.3097, 0.9899, 0.3669], ["O", 0.9491, 0.6033, 0.2736], ["Sc", 0.1179, 0.0593, 0.4493], ["Sc", 0.3725, 0.3493, 0.5109], ["O", 0.4457, 0.1176, 0.465], ["Sc", 0.1306, 0.3855, 0.4063], ["O", 0.5161, 0.2363, 0.6861], ["N", 0.0182, 0.0974, 0.6171], ["Sc", 0.0152, 0.9224, 0.6467], ["N", 0.1432, 0.8903, 0.2822], ["N", 0.3822, 0.4798, 0.2879], ["Al", 0.5864, 0.9314, 0.2666], ["O", 0.2218, 0.5926, 0.5587], ["Al", 0.4787, 0.8901, 0.5967], ["N", 0.0723, 0.6033, 0.4531], ["Sc", 0.8065, 0.1221, 0.5927], ["Sc", 0.7366, 0.8477, 0.3646], ["O", 0.412, 0.5253, 0.7337], ["Al", 0.1753, 0.1999, 0.6572], ["Al", 0.0085, 0.5568, 0.3869], ["Al", 0.3877, 0.5029, 0.6203], ["Al", 0.8214, 0.3992, 0.5788], ["N", 0.4177, 0.8931, 0.288], ["O", 0.7933, 0.3709, 0.5103], ["N", 0.0792, 0.7424, 0.6548], ["N", 0.9785, 0.7016, 0.3774], ["O", 0.2825, 0.5428, 0.6533], ["Al", 0.3277, 0.9575, 0.4352], ["O", 0.205, 0.6499, 0.7309], ["Al", 0.367, 0.6222, 0.5181], ["O", 0.8897, 0.489, 0.8466], ["O", 0.9222, 0.286, 0.7779], ["Al", 0.2495, 0.9026, 0.639], ["N", 0.2235, 0.0654, 0.6764], ["Sc", 0.6012, 0.2835, 0.3153], ["O", 0.0412, 0.3078, 0.2721], ["N", 0.5293, 0.7654, 0.2342], ["Al", 0.8898, 0.1321, 0.2659], ["Al", 0.851, 0.6444, 0.3184], ["Al", 0.8376, 0.3658, 0.8024], ["O", 0.1966, 0.1701, 0.5245], ["O", 0.8416, 0.7947, 0.3122], ["N", 0.9675, 0.2587, 0.5411], ["O", 0.9587, 0.9984, 0.4986], ["O", 0.3054, 0.2297, 0.4375], ["O", 0.5731, 0.4046, 0.7866], ["Sc", 0.3613, 0.6861, 0.2947], ["O", 0.0124, 0.8812, 0.7252], ["O", 0.8217, 0.4405, 0.7429], ["N", 0.1637, 0.9116, 0.4677], ["Sc", 0.2944, 0.1799, 0.3533], ["O", 0.5627, 0.6422, 0.6307], ["O", 0.5129, 0.7986, 0.7154], ["Al", 0.8649, 0.8396, 0.7612], ["Al", 0.9469, 0.1566, 0.7521], ["O", 0.3529, 0.9351, 0.7102], ["O", 0.8993, 0.4031, 0.3514], ["O", 0.9811, 0.5402, 0.5779], ["O", 0.5051, 0.6731, 0.4727], ["Sc", 0.5065, 0.9478, 0.3678], ["Sc", 0.8053, 0.1658, 0.3746], ["Sc", 0.5901, 0.8824, 0.4805], ["O", 0.6304, 0.1549, 0.3576], ["O", 0.5853, 0.8447, 0.3267], ["Al", 0.9348, 0.6582, 0.842], ["O", 0.7004, 0.0763, 0.5211], ["N", 0.6449, 0.5412, 0.6982], ["Sc", 0.8417, 0.3059, 0.695], ["O", 0.392, 0.4993, 0.5543], ["O", 0.9413, 0.7267, 0.9017], ["N", 0.4934, 0.3254, 0.3657], ["Sc", 0.5458, 0.2243, 0.612], ["Al", 0.205, 0.3321, 0.2932], ["O", 0.755, 0.7783, 0.4359], ["O", 0.4315, 0.202, 0.8752], ["O", 0.3323, 0.7903, 0.6363], ["N", 0.1245, 0.2336, 0.7245], ["O", 0.1017, 0.7557, 0.8098], ["O", 0.1926, 0.2959, 0.359], ["Al", 0.2515, 0.6563, 0.4269], ["O", 0.1526, 0.9155, 0.5828], ["Sc", 0.4586, 0.3781, 0.719], ["Sc", 0.0024, 0.9751, 0.2897], ["N", 0.5772, 0.4492, 0.47], ["N", 0.2421, 0.5045, 0.4647], ["Sc", 0.1994, 0.4603, 0.7191], ["Sc", 0.1437, 0.5942, 0.6288], ["Sc", 0.3016, 0.0565, 0.5348], ["O", 0.6881, 0.985, 0.4111], ["Al", 0.5012, 0.2486, 0.8158], ["Al", 0.3759, 0.0951, 0.7114], ["Sc", 0.0753, 0.4772, 0.5135], ["H", 0.2735, 0.1753, 0.2575], ["H", 0.4166, 0.4949, 0.2509], ["H", 0.4913, 0.7452, 0.1983], ["H", 0.5935, 0.7283, 0.237], ["H", 0.9885, 0.8231, 0.9059], ["H", 0.6451, 0.1504, 0.8302], ["H", 0.4776, 0.2292, 0.9074], ["H", 0.1775, 0.7489, 0.8218]]}, "definitions": "The barrier for holes is the channel's valence edge less the insulator's, and that for electrons is the insulator's conduction edge less the channel's. By our own rule, the glass's valence edge passes over one filled level for every 20 anions, which in oxides usually puts it 0.2 to 0.7 eV under the highest, and with nitrogen can put it further. Its conduction edge passes over up to as many empty levels that are spread over fewer than ten atoms.", "run_times": ["r²SCAN and HSE06 on the channel in our DFT code, 2 runs (3 to 12 atoms): 24 to 45 s each on 16 vCPUs (AMD EPYC, Intel Xeon).", "melt, quench and vibrations of the glass with PET-MAD, 6 runs (120 atoms): 2,406 to 2,623 s each on 4 vCPUs (AMD EPYC).", "r²SCAN relaxation of the glass in our DFT code, 6 runs (120 atoms): 150 to 354 s each on 16 vCPUs (AMD EPYC).", "levels of the glass in our DFT code, once with HSE06 and twice with dielectric-dependent PBE0, 6 runs (120 atoms): 215 to 368 s each on 16 vCPUs (AMD EPYC, Intel Xeon).", "melt and quench of the film with PET-MAD, 16 runs (150 atoms): 1,250 to 2,654 s each on 4 vCPUs (AMD EPYC, Intel Xeon).", "relaxation of the sheet on the film with PET-MAD and D3, 16 runs (186 atoms): 527 to 788 s each on 4 vCPUs (AMD EPYC).", "r²SCAN+rVV10 relaxation of the stack in our DFT code, 16 runs (186 atoms): 102 to 157 s each on 16 vCPUs (AMD EPYC)."]}